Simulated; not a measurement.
{"formula": "Ba2YO3Br", "space_group": "P4/nmm", "property": "refractive index and optical absorption", "method": {"name": "r²SCAN by independent particles, moved to HSE06's gap, without excitons, local fields, phonons or spin–orbit coupling", "program": "dft", "known_error": "In our tests on 54 crystals with direct gaps over 1.2 eV, it missed the refractive index measured below the gap by 3% on average, while Abbe numbers were about a quarter too high, and absorption near the edge was often only half the measured."}, "notes": ["The remaining notes are on the crystal's structure and ground state.", "The gap in r²SCAN is typically 20 to 30% too narrow, by our tests."], "values": {"refractive_index_at_long_wavelengths": 1.9, "electronic_permittivity": 3.59, "refractive_index_at_589_nm": 1.93, "refractive_index_at_589_nm_by_polarisation": {"across c": 1.92, "along c": 1.96}, "birefringence_at_long_wavelengths": 0.037, "birefringence_at_589_nm": 0.04, "abbe_number": 39, "onset_of_direct_absorption_at_1_per_μm_eV": 5.59, "onset_above_band_gap_eV": 0.63, "onset_of_direct_absorption_at_10_per_μm_eV": 6.18, "direct_absorption_at_589_nm_per_μm": 0, "efficiency_of_an_ideal_solar_cell_0.5_μm_thick_by_direct_absorption_percent": 0.0}, "structure": {"origin_choice": 2, "cell": {"a": 4.42, "c": 15.29}, "sites": [["Ba", "2c", 0.25, 0.25, 0.092], ["Ba", "2c", 0.25, 0.25, 0.3411], ["Y", "2c", 0.25, 0.25, 0.7888], ["O", "2c", 0.25, 0.25, 0.9289], ["O", "4f", 0.75, 0.25, 0.233], ["Br", "2c", 0.25, 0.25, 0.5769]], "relaxed_in": "r²SCAN", "starting_structure": "a guess, made by putting other elements into another crystal's structure, and relaxing or resizing it with learned potentials"}, "ground_state": {"method": "r²SCAN", "program": "dft", "energy_above_hull_meV_per_atom": 0, "magnetic_order": "none"}, "notes_on_the_results": {"notes": ["Every transition is moved up by 1.02 eV, which makes the least direct gap 4.96 eV, as in HSE06. That is also its band gap.", "The transition across r²SCAN's least direct gap, at Γ, is forbidden or nearly so: its Kane energy 2|p|²/m is under 0.01 eV. The first transition at that point whose mean Kane energy is 1 eV or more lies 1.11 eV higher.", "Direct absorption that is under 1 per μm, but can still matter in a thick piece, begins at the least direct gap of 4.96 eV.", "Some polarisation reaches 1 per μm at 5.56 eV, and at 5.91 eV all of them do, a spread of 0.34 eV. By axis, it is first reached at 5.56 eV across c and 5.91 eV along c.", "Up to 12 eV, the mean ε₂, smoothed by 0.1 eV, has a peak of 7.0 at 8.1 eV.", "The onsets share the error of HSE06's gap. In our tests on crystals other than halides to which it gave 4 to 6 eV, HSE06 missed 14 measured band gaps by 0.4 eV on average, nearly always too narrow, and 28 edges of absorption by as much, either way."]}, "run_times": {"this_property": ["HSE06 single point with band energies (14 atoms, 18 k-points, bands at 5 k-points): 10 s on 16 vCPUs (AMD EPYC).", "r²SCAN single point with independent-particle optics (14 atoms, 64 k-points, 16-point k-mesh for the optics, 143 bands, k·p interpolation between the k-points): 39 s on 4 vCPUs (AMD EPYC).", "r²SCAN single point with independent-particle optics (14 atoms, 64 k-points, 1 k-point for the optics, 60 empty bands): 10 s on 4 vCPUs (AMD EPYC).", "Together these used 5.9 vCPU-minutes."]}}